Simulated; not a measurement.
{"material": "amorphous Ge₁₃Se₅₆S₃₁", "nominal_atomic_percent": {"Ge": 13.0, "S": 31.0, "Se": 56.0}, "how_its_cells_were_made": "A learned potential (a NEP) cooled 6 melts of about 100 atoms (starting temperature 1200 K) at 0.7 K/ps, under 0.3 GPa, and another, PET-MAD, annealed them. VASP, in r²SCAN+rVV10 without spin, then relaxed each glass's atoms and volume at 0 K. The melts were cooled under a load, which was chosen to bring six trial glasses near their measured densities. So fast a quench leaves more disorder than a real glass has, and the composition may really crystallise or unmix.", "cell": "Number 4 of 6. One cell's values scatter about the glass's.", "atoms_in_the_cell": {"Ge": 13, "S": 31, "Se": 56}, "structure": {"method": "A learned potential's quench, last relaxed in r²SCAN+rVV10 by our DFT code.", "cubic_cell_side_angstrom": 14.39, "positions_angstrom": {"Ge": [[11.02, 11.62, 10.11], [8.12, 13.68, 10.09], [4.91, 7.95, 10.82], [13.36, 0.53, 13.76], [1.41, 6.95, 2.92], [10.15, 13.7, 12.7], [4.2, 10.75, 8.43], [14.2, 2.45, 11.69], [11.02, 12.27, 3.09], [12.91, 6.8, 4.67], [8.22, 4.47, 10.93], [5.1, 8.97, 14.17], [11.37, 4.78, 12.07]], "S": [[13.68, 9.64, 11.22], [10.0, 0.39, 10.72], [3.74, 11.61, 11.72], [6.46, 5.5, 7.24], [1.85, 8.51, 7.41], [13.7, 7.87, 12.12], [5.14, 5.77, 10.13], [13.81, 7.92, 2.92], [10.78, 6.3, 10.49], [3.98, 0.79, 8.24], [13.5, 12.12, 7.77], [2.36, 6.94, 8.58], [8.76, 6.63, 10.71], [3.27, 10.6, 5.09], [4.58, 4.97, 6.75], [13.51, 0.31, 11.55], [6.98, 1.87, 0.59], [3.76, 0.67, 3.23], [2.11, 14.08, 13.24], [8.92, 12.9, 2.56], [14.07, 2.68, 13.91], [5.87, 1.54, 8.42], [11.47, 4.46, 7.31], [12.14, 7.75, 13.59], [2.59, 0.15, 4.85], [11.08, 11.81, 5.3], [1.22, 5.28, 1.44], [8.81, 3.16, 9.19], [1.97, 12.67, 11.72], [12.72, 13.75, 2.95], [12.16, 2.52, 6.8]], "Se": [[11.81, 13.36, 8.69], [8.73, 3.57, 3.26], [1.23, 3.7, 8.76], [2.75, 7.8, 11.84], [11.1, 0.49, 0.13], [5.9, 10.68, 1.22], [12.12, 9.59, 9.56], [9.29, 4.38, 7.4], [10.66, 6.31, 4.06], [0.02, 13.45, 6.33], [7.22, 6.66, 5.49], [5.3, 6.81, 0.75], [0.63, 13.52, 0.4], [4.14, 8.57, 4.55], [3.0, 4.12, 2.09], [12.92, 8.31, 6.54], [11.66, 10.52, 1.58], [4.92, 12.41, 9.99], [5.92, 4.36, 11.62], [2.79, 9.31, 13.65], [1.99, 2.91, 10.84], [9.96, 8.49, 4.63], [7.11, 1.92, 2.84], [1.87, 10.37, 8.64], [8.41, 8.88, 1.75], [7.24, 6.01, 14.13], [5.23, 13.47, 2.83], [14.2, 4.83, 5.04], [7.96, 12.98, 13.35], [8.89, 6.65, 1.35], [12.57, 5.65, 13.99], [3.13, 8.53, 2.44], [12.64, 3.67, 10.42], [14.13, 12.52, 4.14], [6.39, 9.15, 12.19], [3.9, 3.74, 14.28], [9.72, 10.24, 0.31], [5.15, 3.73, 4.96], [8.3, 13.62, 4.57], [4.85, 1.64, 0.1], [5.86, 5.6, 3.78], [2.99, 1.65, 6.45], [8.92, 11.65, 5.71], [11.62, 11.89, 12.41], [4.83, 11.58, 6.26], [1.83, 6.07, 5.08], [9.43, 3.69, 12.83], [5.38, 8.7, 8.6], [10.66, 1.46, 5.66], [0.47, 5.85, 9.24], [10.71, 2.31, 3.44], [8.65, 11.37, 9.88], [4.32, 12.44, 0.85], [6.73, 14.38, 11.91], [7.32, 14.28, 7.91], [10.58, 8.33, 6.89]]}}, "density": {"method": "The volume that VASP's r²SCAN+rVV10 gave after the learned potential's quench.", "known_error": "It was about 4% under the measured density in 32 chalcogenide glasses and films.", "g_per_cm3": 3.54}, "thermal_conductivity": {"method": "Calculated by the harmonic theory of Allen and Feldman, in r²SCAN+rVV10 without spin, by our plane-wave PAW DFT code. That relaxed the cell's atoms again at its volume, to 0.003 eV/Å, and found its force constants by perturbation theory, at 300 eV and Γ. They were interpolated to 4×4×4 wavevectors, with the long-ranged forces of the Born charges. A mode's diffusivity sums its couplings to the others by the heat flux, and we gave that sum's delta function a Gaussian's standard deviation of 0.44 meV, which is four spacings of the lower half of the modes. The modes have Bose–Einstein statistics, and the structure is frozen at every temperature. Anharmonicity, the long free paths of sound waves, any electrons' heat and a film's interfaces are left out.", "known_error": "It usually reads low, and it failed its check on changes. For about 35 chalcogenide glasses and films at room temperature, it gave a median of about 0.75 of the measured value, and 0.6 to 1.15 for eight in ten. Most bulk selenides read about 0.7, as did Ge₂Sb₂Te₅, the best-measured film, while one laboratory's films and two Te-rich glasses mostly read high. It followed the changes among bulk Ge–Ga–Se glasses, but among like tellurides it did worse than assuming none. Other temperatures are unchecked, and many such glasses soften or crystallise below 600 K.", "cautions": ["Some of these results are doubtful; see the notes after them."], "at_300_k_w_per_m_k": 0.119, "along_x_y_and_z_at_300_k_w_per_m_k": [0.122, 0.117, 0.116], "by_temperature_w_per_m_k": {"100 K": 0.109, "150 K": 0.114, "200 K": 0.117, "250 K": 0.118, "300 K": 0.119, "400 K": 0.119, "500 K": 0.12, "600 K": 0.12}, "notes_on_the_results": {"cautions": ["In this cell, some interpolated modes away from Γ are imaginary, and are left out."]}}, "dielectric_response": {"method": "Perturbation theory in r²SCAN+rVV10 by our DFT code, on one shifted k-point, with the ions' part from the harmonic modes at Γ. One soft mode can dominate that part in a cell.", "known_error": "These weren't checked against measurements, and defect levels in a quenched cell's gap can inflate them. In 99 chalcogenide cells the electronic constant was a median 6% above that of a method in VASP, and the static one 9%.", "electronic_dielectric_constant": 5.83, "static_dielectric_constant": 7.21, "mean_born_charges_e": {"Ge": 2.3, "S": -0.43, "Se": -0.29}}, "run_times": ["r²SCAN+rVV10 relaxation, perturbation theory with a field and Allen–Feldman sums in our DFT code (100 atoms): 889 s on 16 vCPUs (AMD EPYC)."]}